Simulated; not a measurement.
{"formula": "La8Sn2Ge", "space_group": "C2/m", "property": "Mössbauer parameters", "of": {"nucleus": "119Sn"}, "method": {"name": "r²SCAN", "program": "dft", "known_error": "In our tests its isomer shifts missed 27 measured ones by 0.12 mm/s on average, and its splittings were typically a quarter off, and too large for tin(II)."}, "notes": ["The parameters are for atoms at rest. Velocities are for the γ ray of 23.87 keV. The splitting has the sign of eQVzz, for the excited level's tabulated quadrupole moment Q of −132 mb (Stone, IAEA, INDC(NDS)-0833, 2021).", "The hyperfine field rests on the calculated magnetic order, leaves out its orbital and dipolar parts, and isn't given as a value. At Sb in Pd₂MnSb it was 15% too large (Phys. Rev. C 13, OSTI 7362589).", "The isomer shift is against CaSnO₃ or SnO₂, from the density at the nucleus by a straight line that is fitted to the measured shifts of 27 sites. How well it ranks similar crystals hasn't been tested.", "Spin–orbit coupling is left out, which can move the gradients at and beside Sn. In our tests it moved some heavy elements' by next to nothing, and Bi's in Bi₂Se₃ by over half.", "The gradients are those of the magnetic state, whose order, uneven filling of the orbitals or slight distortion can give a site a gradient or an asymmetry that the structure's symmetry forbids."], "caution": "The crystal's structure or ground state is in some doubt; see the notes after the results.", "structure": {"cell": {"a": 19.76, "b": 5.391, "c": 7.048, "beta": 108.12}, "sites": [["La", "4i", 0.0855, 0, 0.4608], ["La", "4i", 0.1534, 0, 0.9942], ["La", "4i", 0.2791, 0, 0.6935], ["La", "4i", 0.4998, 0, 0.2305], ["Sn", "4i", 0.3313, 0, 0.2718], ["Ge", "2a", 0, 0, 0]], "relaxed_in": "r²SCAN", "starting_structure": "a calculated one from the Alexandria database"}, "values": {"sites": {"Sn": {"isomer_shift_mm_per_s": 1.83, "quadrupole_splitting_mm_per_s": 0.49, "Vzz_1e21_V_per_m2": -5.41, "asymmetry": 0.78, "Vzz_axis": "along b", "contact_hyperfine_field_T": null}}}, "ground_state": {"method": "r²SCAN", "program": "dft", "energy_above_hull_meV_per_atom": 84, "magnetic_order": "ferromagnetic", "kind_of_order_is_decided_in_this_method": false}, "notes_on_the_results": {"notes": ["At Sn the calculation gives a contact hyperfine field of −3.5 T, counted as positive along the crystal's net spin moment.", "By Löwdin's projections, Sn's valence shell holds 1.36 s and 3.02 p electrons, of which the p orbital along the axis of Vzz holds 1.01 electrons, and the two across it 1.00 each on average. These counts move charge from anions to cations, so they compare only between sites with like neighbours, and to about 0.03 electron. In our tests an imbalance of under 0.2 electron followed the gradient poorly. In a few test crystals an s electron was worth about +3.6 mm/s of shift, and a p electron −0.4.", "The remaining notes are on the crystal's structure and ground state.", "The magnetic order is undecided, since the lowest states are too close to rank with confidence. DFT often gives a metal weak moments that the real one lacks, so this one's may not be real."]}, "run_times": {"this_property": ["r²SCAN single point with electric field gradients, 2 runs (11 atoms, spin-polarised): 36 s (280 k-points) and 68 s (576 k-points) on 16 vCPUs (AMD EPYC).", "r²SCAN single point (11 atoms, 280 k-points, spin-polarised): 2.0 min on 16 vCPUs (Intel Xeon).", "Together these used 60 vCPU-minutes."]}}